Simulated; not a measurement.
{"formula": "Co2GaAl", "space_group": "P4/mmm", "property": "optical response and colour of a metal", "method": {"name": "r²SCAN", "program": "dft", "known_error": "In our tests on 21 metals, its reflectance near 633 nm missed the measured one by 4 percentage points in the median, but by 19 to 28 in copper, TiN and AuAl₂, and in an earlier test by 38 in VN."}, "notes": ["The spectrum is that of independent particles, without local fields or spin–orbit coupling. The free electrons' damping isn't calculated, but taken as 0.1 eV. The transitions between bands are smeared by 0.1 eV, and their lifetimes, which would smooth peaks and dips, are left out.", "A reflectance is a flat surface's at normal incidence, and the colour is that of its mirror reflection in daylight. They and ε are means over polarisations. The film is free-standing and has that mean ε, and the sunlight is AM1.5G. The sphere is far smaller than the wavelength, and a value for a range is a mean over photon energy.", "These are the figures of the magnetic order that is given, and can change much with that order. The plasma energy and colour can be far off if the moments are false.", "The lowest plasmon is taken as the first energy at which ε₁ rises through zero with an ε₂ under 2, or under 5 if that zero is sharp. The strongest peak of energy loss can lie far higher. Over 8 eV ε₁ often grazes zero, so the plasmon can be many eV wide, and another zero could have counted. Its energy hasn't been tested against measurement.", "The remaining notes are on the crystal's structure and ground state.", "r²SCAN puts the magnetic metals Cr, Fe and Co too low in energy beside many of their compounds, so one that has been made can seem unstable, most of all where that element is among its competing phases.", "r²SCAN can give a metal moments that are too large, or that the real one lacks, and can choose the wrong order."], "values": {"unscreened_plasma_energy_of_free_electrons_eV": 4.24, "least_unscreened_plasma_energy_over_polarisations_eV": 4.04, "polarisation_of_plasmon_and_onset": "along c", "lowest_plasmon_eV": 19.16, "interband_onset_eV": null, "reflectance_percent": {"450 nm": 40, "550 nm": 50, "633 nm": 56, "650 nm": 55}, "permittivity_at_633_nm": {"ε1": -0.49, "ε2": 22}, "interband_ε2": {"0.5 eV": 21, "0.75 eV": 20, "1 eV": 22, "1.25 eV": 22, "1.5 eV": 20, "2 eV": 21, "3 eV": 10, "5 eV": 10}, "plasmonic_quality_−ε1/ε2_at_633_nm": 0.02, "colour_CIELAB": {"L*": 77, "a*": 0, "b*": 11, "C*": 11}, "sunlight_absorbed_by_an_opaque_piece_percent": 48, "daylight_through_a_10_nm_film_percent": 28, "width_of_hyperbolic_range_eV": 0.0, "absorption_of_a_small_sphere_in_water_um2_per_um3": {"400 to 700 nm": 18, "700 to 1350 nm": 5.7}, "mean_interband_ε2_from_800_to_2500_nm": 21}, "structure": {"cell": {"a": 3.973, "c": 2.919}, "sites": [["Co", "2e", 0, 0.5, 0.5], ["Ga", "1a", 0, 0, 0], ["Al", "1c", 0.5, 0.5, 0]], "relaxed_in": "r²SCAN", "starting_structure": "a calculated one from the Alexandria database"}, "ground_state": {"method": "r²SCAN", "program": "dft", "energy_above_hull_meV_per_atom": 2, "magnetic_order": "antiferromagnetic"}, "notes_on_the_results": {"notes": ["The free electrons' plasma energy is 4.24 eV (4.0 across c and 4.6 along c). The plasmon is given for light polarised along c, where the crystal conducts best. That polarisation's ε₁ first rises through zero at 0.90 eV, but with an ε₂ of 23 that is too damped to count as a plasmon. The lowest zero that is sharp, or has little loss, is the plasmon at 19.16 eV.", "Up to 8 eV, the mean ε₂ of the transitions between bands has local peaks of 23 at 1.1 eV, 23 at 1.8 eV, 15 at 5.3 eV and 12 at 6.7 eV. For light polarised along c, the ε₂ of the transitions between bands is already over 1 at 0.3 eV, the lowest energy that is looked at, so no onset is given. A clear window, in which it stays under 1 just above the plasmon, is looked for only where the plasmon lies under 5 eV.", "At 633 nm, by axis, ε is 0.20 + 21i across c and −1.9 + 24i along c. Depending on the polarisation, it reflects 54% across c and 58% along c, a contrast of 4 points.", "Between 0.5 and 5 eV, a small sphere of it in water absorbs with its most prominent peak at 3.84 eV, where its cross-section for each volume is 32 μm² per μm³ and ε is 1.2 + 7.7i for the polarisation that absorbs most. The sphere's plasmon needs ε₁ near −3.5 and a small ε₂.", "From 2.51 eV to 2.87 eV, ε₁ is negative for one polarisation and positive for another, and that is the widest of several such stretches. But to count as hyperbolic it has to be larger in size than ε₂ in both, and no such range is 0.05 eV wide. Within that stretch it comes nearest at 2.64 eV, where ε is 1.5 + 9.5i across c and −1.8 + 12i along c."]}, "run_times": {"this_property": ["r²SCAN single point with independent-particle optics (4 atoms, 4,608 k-points, 26 empty bands, spin-polarised): 3.5 min on 16 vCPUs (AMD EPYC)."]}}